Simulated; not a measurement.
{"formula": "CaPdPt2", "space_group": "R-3m", "property": "relaxed structure and formation energy", "method": {"name": "r²SCAN", "program": "our DFT code", "known_error": "On alloys and other crystals with few anions or none in our tests, it missed measured formation enthalpies by 0.05 eV per atom and volumes by 1.5% on average. Its competing phases and elements may have used any of our builds. Put on one zero, their energies agreed within 0.13 meV per atom in nine of ten, but about one magnetic run in fifty ended in another state."}, "notes": ["A learned potential took the relaxation's first steps, and DFT finished it. No distortion of lower symmetry was looked for, except any that an order of spins or orbitals brings, so the crystal may be unstable against one.", "The values with spin–orbit coupling rest on a further run, with no atom moved. All the others leave it out. In our tests on six compounds, our DFT code and VASP differed by 0.01 eV per atom on average in the coupling's effect on the formation energy.", "The hull is built from a list of measured and predicted phases of these elements, in the same method. Most of those were relaxed by a learned potential and then loosely by DFT, which in a few left the potential's cell as it was.", "In our tests the cohesive energies of 22 transition metals missed by 0.4 eV per atom on average, and a compound carries its elements' errors in proportion.", "The states at the Fermi level are averaged over about 0.1 eV.", "A label such as Ca1 counts that element's sites, in the structure's order.", "The formation energy is relative to fcc Ca, fcc Pd (ferromagnetic in r²SCAN, unlike the real metal; the moments lower that metal by about 10 meV per Pd atom) and fcc Pt.", "Our list of phases has no other structure of this formula, so none was compared."], "values": {"formation_energy_eV_per_atom": -0.781, "energy_above_hull_meV_per_atom": 5, "cohesive_energy_eV_per_atom": 5.17, "band_gap_eV": 0.0, "states_at_fermi_level_per_eV_per_atom": 0.59, "unenhanced_sommerfeld_coefficient_mJ_per_K2_per_mol_of_atoms": 1.4, "density_g_per_cm3": 12.17, "volume_Å3_per_atom": 18.3, "magnetic_order": "none", "formation_energy_with_spin_orbit_eV_per_atom": -0.763, "band_gap_with_spin_orbit_eV": 0.0, "states_at_fermi_level_with_spin_orbit_per_eV_per_atom": 0.59, "dimensions_of_bonding": 3, "is_polar": false, "nearest_neighbours_Å": {"Pt–Pt": 2.66, "Pd–Pt": 2.67, "Ca–Pt": 3.06, "Ca–Pd": 3.09}, "neighbours": {"Ca1": "6 Pd at 3.09 Å, 12 Pt at 3.49 Å and 2 Ca at 3.72 Å", "Ca2": "9 Pt (6 at 3.06 and 3 at 3.25 Å), 3 Pd at 3.17 Å and 4 Ca (3 at 3.39 and 1 at 3.72 Å)", "Pd1": "6 Pt at 2.67 Å and 6 Ca at 3.17 Å [icosahedron]", "Pd2": "6 Pt (3 at 2.70 and 3 at 2.75 Å), 3 Ca at 3.09 Å and 3 Pd at 3.09 Å", "Pt": "4 Pt (2 at 2.66 and 2 at 2.70 Å), 3 Pd (1 at 2.67, 1 at 2.70 and 1 at 2.75 Å) and 5 Ca (2 at 3.06, 1 at 3.25 and 2 at 3.49 Å) [icosahedron]"}, "lowest_mixture_of_other_formulas": [{"formula": "Ca3Pd2Pt7", "space_group": "R-3m", "share_of_atoms": 0.833, "formation_energy_eV_per_atom": -0.821, "structure_is_from": "OQMD"}, {"formula": "Ca3Pd8Pt", "space_group": "R-3m", "share_of_atoms": 0.167, "formation_energy_eV_per_atom": -0.614, "structure_is_from": "OQMD"}], "energy_above_that_mixture_meV_per_atom": 5}, "structure": {"cell": {"a": 5.358, "c": 26.495}, "sites": [["Ca", "3a", 0, 0, 0], ["Ca", "6c", 0, 0, 0.1405], ["Pd", "3b", 0, 0, 0.5], ["Pd", "6c", 0, 0, 0.3325], ["Pt", "18h", 0.1653, 0.8347, 0.2486]], "relaxed_in": "r²SCAN", "before_relaxation": {"source": "a calculated one from the Open Quantum Materials Database", "space_group": "R-3m", "cell": {"a": 5.389, "c": 26.809}, "sites": [["Ca", "3a", 0, 0, 0], ["Ca", "6c", 0, 0, 0.1407], ["Pd", "3b", 0, 0, 0.5], ["Pd", "6c", 0, 0, 0.3326], ["Pt", "18h", 0.1654, 0.8346, 0.2487]]}}, "notes_on_the_results": {"notes": ["The relaxed crystal is itself among the listed phases, one from OQMD.", "No lower state came from starting with parallel or opposed spins."]}, "run_times": {"relaxation_and_ground_state": ["The learned potential PET-MAD, first guess at the structure, which DFT may not use (12 atoms): 11 s on 4 vCPUs (AMD EPYC).", "Our DFT code, r²SCAN single point, 9 runs (12 atoms): from 9 s (49 k-points, spin-polarised) to 36 s (196 k-points, spin-polarised, light settings) on 4 vCPUs (AMD EPYC), summing to 2.9 min.", "Our DFT code, r²SCAN single point, 3 runs (24 atoms, spin-polarised, light settings): from 12 s (98 k-points) to 34 s (100 k-points) on 16 vCPUs (AMD EPYC), summing to 76 s.", "Our DFT code, r²SCAN relaxation, 2 runs (12 atoms): 9 s (196 k-points, 6 steps) and 13 s (500 k-points, 4 steps) on 16 vCPUs (AMD EPYC).", "Our DFT code, r²SCAN single point with band energies (12 atoms, 242 k-points, bands at 98 k-points): 13 s on 16 vCPUs (AMD EPYC).", "Our DFT code, r²SCAN single point with density of states (12 atoms, 108 k-points, 864-point k-mesh for the density of states): 11 s on 16 vCPUs (AMD EPYC).", "Our DFT code, r²SCAN+SOC single point with density of states (12 atoms, 108 k-points, 864-point k-mesh for the density of states): 35 s on 16 vCPUs (AMD EPYC).", "Together these used 54 vCPU-minutes."]}}